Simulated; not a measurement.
{"material": "amorphous SiO₂/largely crystalline HfO₂ with an oxide layer of 75% Lu and 25% Be", "family": "dipole layers between amorphous silica and largely crystalline hafnia", "design": {"dopant": "Lu", "codopant": "Be", "share": 25}, "added_cations_1e14_per_cm2": {"Be": 1.81, "Lu": 5.44}, "method": "Learned potentials made this structure. NEP89 quenched the two films, and PET-MAD relaxed them, and then, with every mass set to 25 u, melted the middle of the stack at 5000 K, held it at 3200 K for 4.5 ps, cooled it to 1400 K in 9 ps and then to 100 K, and relaxed it. r²SCAN at 500 eV (PAW, Γ point, dipole correction) then relaxed it for up to 12 steps, towards 0.12 eV/Å. Atoms tagged 0 stayed where the potentials put them, and those tagged 2 moved as one body. The undoped stacks' and crystalline oxides' values were calculated beforehand in the DFT code, with the same PAW files. A threshold shift is the vacuum step of a blank, which is the same stack with a layer of HfO₂, less this stack's.", "check_against_measurements": "This method missed its check: for six elements, differences between mean shifts were 0.32 V off, where 0.25 was allowed and predicting no change gives 0.44. That supports a large change's direction, and not its size. The other quantities are unchecked. No measured shift was compared for Be. No measured shift was compared for Lu.", "limits": "There is no silicon channel, gate metal or fixed charge, and the layer was put at the interface by hand. The potentials have no explicit long-range electrostatics. PET-MAD's energies favour large dipoles more than r²SCAN's do, so it probably exaggerates differences between layers. The slab's free faces can set its gap. The melt's height is fixed by an assumed volume for each oxide, which the added thickness mostly repeats.", "note": "This is one small glass. Its step scatters from glass to glass by 0.6 to 1.2 V, depending on the layer, so only the mean of many is a prediction. A state's shares are as the DFT code divides it among the atoms, and another division would give other shares.", "zero_of_the_shifts": "The blank only adds HfO₂ to HfO₂, which should shift nothing, yet its vacuum step lies 0.26 ± 0.05 V from that of the stack with no layer, for an unknown cause. So the zero of these shifts is unsure by about that much, and those from the blank were mostly more negative than the measured ones. This layer's mean shift is negative from the blank and positive from the stack with no layer, so the calculation doesn't show which way it moves a threshold.", "threshold_shift_of_all_cells_V": {"mean": -0.246, "standard_error": 0.077, "cells": 128, "mean_from_the_stack_with_no_layer": 0.019}, "r2SCAN": {"vacuum_step_hafnia_less_silica_eV": -1.042, "slab_gap_eV": 3.887, "highest_filled_state_shares": {"O": 0.9, "Si": 0.0, "Hf": 0.03, "Lu": 0.07, "Be": 0.0}, "lowest_empty_state_shares": {"O": 0.49, "Si": 0.01, "Hf": 0.42, "Lu": 0.08, "Be": 0.0}, "threshold_shift_V": -0.309, "largest_force_left_eV_per_angstrom": 0.099, "dopants": {"Be": {"effective_coordination_number": 2.7, "oxygen_bond_angstrom": 1.524, "share_of_its_oxygens_on_Si": 0.83, "share_of_its_oxygens_on_Hf": 0.17}, "Lu": {"effective_coordination_number": 4.6, "oxygen_bond_angstrom": 2.146, "share_of_its_oxygens_on_Si": 0.61, "share_of_its_oxygens_on_Hf": 0.39}}, "Si_O_Si_bridges": 38, "oxygens_on_one_Si": 20, "O_O_bonds": 0}, "structure_from_the_learned_potentials": {"cell_angstrom": [10.5, 10.5, 29.0], "elements": "O O O O Si O O Si O Si O Si O O O O O Si Si O O Si Si Si O Si O O O Si O O O Si Si O O O Si O Si O O Si O Si O O Si O O O O O Si O O O O O O Si O Si Si O O O Si O O Si O O Hf O O O O O Hf O Hf Hf O O O Hf Hf O Hf Hf O O Hf Hf O O O O O O O O O Hf O O Hf Hf O O O O O O O Hf O O O Hf Hf Hf O Hf Hf O O O Hf O O O Hf O O O Hf O Hf O Hf O O O O Lu O Lu O Lu O Be Lu O Lu O O Lu O Be O", "tags": "1110101011001110101010100111111101010000011100000000000110011100111100011122121222121121222221111111221212212122121121211121112222122112211121221111111111111111111", "positions_angstrom": [[4.591, 7.82, 15.409], [8.099, 8.292, 9.96], [9.144, 9.724, 12.059], [5.884, 2.443, 5.707], [2.647, 1.401, 11.628], [0.564, 1.267, 5.622], [8.279, 1.405, 16.489], [8.22, 1.629, 8.507], [8.688, 5.874, 9.606], [4.594, 5.225, 10.442], [4.979, 0.571, 7.472], [3.121, 4.092, 7.889], [4.239, 3.27, 16.154], [0.195, 9.074, 9.927], [2.326, 3.262, 17.909], [8.508, 2.124, 5.467], [4.009, 4.768, 11.859], [9.2, 8.319, 6.084], [1.315, 8.151, 9.193], [8.0, 7.351, 5.478], [5.597, 0.71, 10.192], [5.835, 0.018, 8.725], [9.428, 8.683, 10.916], [1.862, 1.843, 8.984], [3.276, 1.653, 5.838], [4.267, 7.892, 9.245], [8.329, 2.113, 10.033], [3.464, 4.834, 9.3], [0.108, 4.589, 10.926], [7.621, 5.339, 13.696], [10.08, 2.483, 12.347], [0.822, 6.597, 9.467], [7.012, 6.582, 7.755], [10.175, 6.039, 10.445], [3.934, 6.487, 6.376], [2.814, 8.46, 9.736], [9.583, 1.3, 7.704], [5.411, 6.386, 5.682], [4.66, 1.943, 6.656], [0.157, 7.94, 5.435], [6.974, 6.236, 6.154], [4.052, 1.352, 12.383], [5.563, 9.665, 12.441], [0.486, 3.049, 11.183], [1.915, 0.639, 7.892], [9.534, 1.0, 6.1], [1.792, 3.168, 8.021], [2.84, 7.321, 5.517], [8.152, 7.243, 8.715], [7.395, 0.229, 8.319], [2.162, 9.77, 5.631], [4.149, 7.168, 7.818], [7.429, 4.682, 5.835], [3.195, 5.057, 6.602], [1.643, 8.293, 6.014], [6.37, 1.772, 12.498], [4.743, 6.864, 10.39], [9.048, 9.944, 5.833], [7.467, 2.858, 7.749], [9.868, 7.189, 11.539], [6.114, 4.719, 10.21], [7.467, 0.83, 15.147], [4.41, 3.12, 7.746], [1.981, 0.748, 6.247], [5.466, 0.628, 11.818], [0.538, 2.092, 9.895], [5.418, 8.986, 8.98], [7.965, 5.035, 12.062], [7.337, 3.072, 6.141], [9.196, 7.953, 7.687], [1.437, 8.235, 7.611], [0.859, 5.76, 16.818], [3.902, 8.583, 19.967], [7.527, 9.703, 14.966], [2.208, 0.544, 23.137], [0.456, 6.943, 23.562], [0.112, 9.558, 14.901], [2.211, 9.791, 21.553], [7.636, 3.37, 19.927], [5.709, 9.798, 21.55], [9.207, 0.546, 23.135], [5.708, 7.272, 21.75], [9.362, 9.648, 19.259], [5.708, 0.548, 23.134], [2.925, 3.55, 13.982], [5.537, 8.697, 17.928], [5.708, 2.022, 21.744], [2.259, 3.044, 15.806], [7.459, 8.385, 22.033], [7.459, 4.503, 23.507], [5.708, 5.798, 23.138], [0.46, 3.131, 22.035], [3.959, 4.502, 23.51], [0.426, 3.514, 19.983], [7.156, 7.526, 18.272], [7.483, 2.152, 18.271], [10.392, 6.802, 16.148], [8.71, 8.559, 17.535], [0.513, 5.55, 18.443], [8.92, 3.611, 17.609], [0.458, 4.501, 23.507], [9.209, 7.266, 21.741], [0.458, 8.526, 19.963], [7.461, 6.945, 23.56], [7.374, 8.732, 19.867], [7.459, 3.135, 22.033], [2.208, 7.264, 21.747], [8.381, 0.798, 19.334], [3.957, 8.383, 22.037], [9.282, 4.563, 19.403], [7.459, 9.753, 23.508], [0.457, 9.75, 23.504], [3.747, 5.844, 19.15], [2.208, 2.014, 21.746], [5.85, 0.951, 18.221], [5.748, 6.192, 17.656], [3.956, 6.944, 23.565], [5.571, 4.898, 19.334], [9.209, 2.017, 21.746], [5.862, 3.454, 18.056], [4.01, 3.364, 19.851], [2.219, 4.525, 19.402], [3.958, 3.134, 22.035], [3.982, 7.274, 17.16], [0.597, 4.302, 16.055], [2.165, 9.555, 19.383], [2.208, 5.794, 23.139], [5.708, 4.55, 21.552], [3.958, 1.694, 23.561], [3.96, 9.752, 23.51], [4.161, 2.197, 17.925], [7.457, 1.695, 23.559], [9.206, 9.794, 21.55], [0.538, 10.488, 18.342], [5.35, 9.947, 19.458], [9.209, 4.544, 21.549], [0.458, 1.692, 23.565], [7.663, 5.914, 19.367], [9.459, 3.041, 15.663], [2.449, 6.001, 16.691], [9.208, 5.797, 23.133], [2.048, 3.013, 11.713], [0.459, 8.38, 22.032], [2.21, 4.543, 21.554], [7.64, 6.947, 14.084], [2.924, 1.189, 16.46], [0.562, 1.822, 15.298], [1.386, 10.303, 16.419], [1.581, 0.431, 12.23], [9.152, 8.185, 15.35], [3.569, 0.547, 19.208], [5.059, 2.937, 14.199], [8.766, 4.472, 14.479], [2.944, 4.029, 12.562], [8.021, 2.788, 11.954], [5.975, 1.329, 15.193], [5.999, 8.464, 14.065], [8.492, 1.646, 14.116], [6.228, 4.614, 13.957], [10.309, 0.47, 13.334], [2.56, 8.771, 17.553], [7.416, 5.281, 10.638], [2.999, 1.408, 10.035]]}, "structure_after_r2SCAN": {"cell_angstrom": [10.5, 10.5, 29.0], "elements": "O O O O Si O O Si O Si O Si O O O O O Si Si O O Si Si Si O Si O O O Si O O O Si Si O O O Si O Si O O Si O Si O O Si O O O O O Si O O O O O O Si O Si Si O O O Si O O Si O O Hf O O O O O Hf O Hf Hf O O O Hf Hf O Hf Hf O O Hf Hf O O O O O O O O O Hf O O Hf Hf O O O O O O O Hf O O O Hf Hf Hf O Hf Hf O O O Hf O O O Hf O O O Hf O Hf O Hf O O O O Lu O Lu O Lu O Be Lu O Lu O O Lu O Be O", "tags": "1110101011001110101010100111111101010000011100000000000110011100111100011122121222121121222221111111221212212122121121211121112222122112211121221111111111111111111", "positions_angstrom": [[4.698, 7.576, 15.278], [8.093, 8.268, 9.972], [9.163, 9.681, 12.045], [5.884, 2.443, 5.707], [2.718, 1.381, 11.573], [0.564, 1.267, 5.622], [8.393, 1.21, 16.379], [8.22, 1.629, 8.507], [8.728, 5.854, 9.561], [4.623, 5.221, 10.41], [4.979, 0.571, 7.472], [3.121, 4.092, 7.889], [4.362, 3.051, 16.081], [0.196, 9.045, 9.911], [2.463, 3.028, 17.812], [8.508, 2.124, 5.467], [4.096, 4.755, 11.849], [9.2, 8.319, 6.084], [1.334, 8.135, 9.192], [8.0, 7.351, 5.478], [5.597, 0.699, 10.18], [5.835, 0.018, 8.725], [9.44, 8.642, 10.9], [1.862, 1.843, 8.984], [3.276, 1.653, 5.838], [4.276, 7.893, 9.244], [8.355, 2.108, 10.034], [3.46, 4.833, 9.297], [0.143, 4.565, 10.928], [7.732, 5.17, 13.615], [10.202, 2.427, 12.376], [0.866, 6.576, 9.465], [7.012, 6.582, 7.755], [10.203, 6.006, 10.42], [3.934, 6.487, 6.376], [2.827, 8.473, 9.732], [9.583, 1.3, 7.704], [5.411, 6.386, 5.682], [4.66, 1.943, 6.656], [0.157, 7.94, 5.435], [6.974, 6.236, 6.154], [4.109, 1.285, 12.355], [5.593, 9.558, 12.37], [0.557, 3.04, 11.198], [1.915, 0.639, 7.892], [9.534, 1.0, 6.1], [1.792, 3.168, 8.021], [2.84, 7.321, 5.517], [8.152, 7.243, 8.715], [7.395, 0.229, 8.319], [2.162, 9.77, 5.631], [4.149, 7.168, 7.818], [7.429, 4.682, 5.835], [3.195, 5.057, 6.602], [1.643, 8.293, 6.014], [6.441, 1.644, 12.472], [4.742, 6.862, 10.385], [9.048, 9.944, 5.833], [7.467, 2.858, 7.749], [9.884, 7.152, 11.518], [6.129, 4.738, 10.101], [7.565, 0.629, 15.056], [4.41, 3.12, 7.746], [1.981, 0.748, 6.247], [5.508, 0.536, 11.792], [0.563, 2.074, 9.914], [5.432, 8.98, 8.967], [8.022, 4.92, 11.974], [7.337, 3.072, 6.141], [9.196, 7.953, 7.687], [1.437, 8.235, 7.611], [1.0, 5.554, 16.69], [4.062, 8.358, 19.846], [7.649, 9.503, 14.884], [2.371, 0.348, 23.015], [0.619, 6.747, 23.439], [0.266, 9.352, 14.758], [2.375, 9.595, 21.431], [7.792, 3.172, 19.81], [5.872, 9.602, 21.427], [9.37, 0.349, 23.013], [5.872, 7.075, 21.628], [9.534, 9.424, 19.118], [5.871, 0.352, 23.011], [3.039, 3.431, 13.938], [5.686, 8.465, 17.799], [5.871, 1.825, 21.621], [2.378, 2.827, 15.729], [7.622, 8.189, 21.911], [7.622, 4.307, 23.384], [5.871, 5.602, 23.016], [0.623, 2.934, 21.913], [4.123, 4.306, 23.388], [0.586, 3.324, 19.86], [7.317, 7.317, 18.127], [7.647, 1.938, 18.172], [10.558, 6.605, 15.997], [8.877, 8.342, 17.394], [0.658, 5.353, 18.314], [9.063, 3.408, 17.491], [0.622, 4.304, 23.384], [9.372, 7.07, 21.618], [0.619, 8.316, 19.847], [7.625, 6.749, 23.438], [7.532, 8.517, 19.727], [7.622, 2.939, 21.91], [2.372, 7.068, 21.625], [8.591, 0.588, 19.194], [4.12, 8.187, 21.915], [9.442, 4.361, 19.282], [7.622, 9.557, 23.386], [0.62, 9.554, 23.382], [3.923, 5.624, 19.003], [2.372, 1.818, 21.623], [6.017, 0.736, 18.15], [5.929, 5.96, 17.519], [4.119, 6.747, 23.443], [5.756, 4.679, 19.202], [9.373, 1.821, 21.623], [6.023, 3.231, 17.936], [4.164, 3.157, 19.731], [2.383, 4.313, 19.279], [4.121, 2.938, 21.913], [4.145, 7.017, 17.044], [0.716, 4.092, 15.953], [2.334, 9.324, 19.258], [2.371, 5.598, 23.016], [5.871, 4.353, 21.429], [4.121, 1.498, 23.439], [4.123, 9.556, 23.388], [4.315, 1.968, 17.826], [7.62, 1.499, 23.436], [9.369, 9.598, 21.428], [0.71, 10.242, 18.198], [5.514, 9.708, 19.333], [9.372, 4.347, 21.427], [0.621, 1.496, 23.442], [7.83, 5.717, 19.239], [9.582, 2.85, 15.557], [2.597, 5.758, 16.566], [9.371, 5.6, 23.01], [2.131, 2.994, 11.686], [0.622, 8.184, 21.91], [2.374, 4.346, 21.432], [7.737, 6.769, 14.008], [3.065, 0.965, 16.342], [0.671, 1.614, 15.194], [1.574, 10.034, 16.287], [1.67, 0.368, 12.133], [9.301, 7.991, 15.211], [3.728, 0.31, 19.08], [5.151, 2.754, 14.123], [8.895, 4.29, 14.354], [3.054, 3.98, 12.546], [8.121, 2.668, 12.016], [6.064, 1.103, 15.108], [6.092, 8.304, 13.962], [8.579, 1.456, 14.021], [6.367, 4.406, 13.901], [10.44, 0.354, 13.29], [2.734, 8.519, 17.434], [7.473, 5.152, 10.548], [3.052, 1.433, 9.984]]}, "run_times": ["melt and quench of 2 cells with the learned potential PET-MAD, 64 runs (163 atoms): 2,660 to 5,688 s each on 4 vCPUs (AMD EPYC, Intel Xeon).", "r²SCAN relaxation, 128 runs (163 atoms): 134 to 571 s each on 16 vCPUs (AMD EPYC, Intel Xeon).", "HSE06 single point, 4 runs (163 atoms): 427 to 854 s each on 16 vCPUs (AMD EPYC, Intel Xeon)."]}